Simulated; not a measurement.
{"formula": "Co2HTeO6", "space_group": "P1", "property": "relaxed structure and formation energy", "method": {"name": "r²SCAN+U (U = 2.3 eV on Co)", "program": "dft", "known_error": "On oxides and halides with a U in our tests, it missed measured formation enthalpies by 0.03 eV per atom and volumes by 1% on average. Its competing phases and elements may have used any of our builds. Put on one zero, their energies agreed within 0.13 meV per atom in nine of ten, but about one magnetic run in fifty ended in another state."}, "notes": ["A learned potential took the relaxation's first steps, and DFT finished it. No distortion of lower symmetry was looked for, except any that an order of spins or orbitals brings, so the crystal may be unstable against one.", "The values with spin–orbit coupling rest on a further run, with no atom moved and the spins started along c. All the others leave it out.", "The hull is built from a list of measured and predicted phases of these elements, in the same method. Most of those were relaxed by a learned potential and then loosely by DFT, which in a few left the potential's cell as it was.", "The energies of the metals with a U, and of O₂, F₂ and Cl₂, each have a shift that is fitted to measured formation enthalpies.", "A label such as Co1 counts that element's sites, in the structure's order.", "The formation energy is relative to Co's fitted energy, H₂ molecules, trigonal Te and O₂'s fitted energy.", "Our list of phases has no other structure of this formula, so none was compared.", "Its gap is called direct or indirect in the zone of the magnetic cell, which is twice as large as the crystal's primitive cell and folds its bands.", "In our tests on oxides, the gap in r²SCAN with a U missed measured ones by 0.5 eV on average, and was about as often too wide as too narrow.", "r²SCAN+U can choose the wrong magnetic order, or give one to a crystal that really has none."], "caution": "Some of these results are doubtful; see the notes after them.", "structure": {"cell": {"a": 5.018, "b": 5.039, "c": 5.181, "alpha": 69.74, "beta": 81.35, "gamma": 60.42}, "sites": [["Co", "1a", 0, 0, 0], ["Co", "1a", 0.3268, 0.4796, 0.621], ["H", "1a", 0.1717, 0.2364, 0.2507], ["Te", "1a", 0.6626, 0.6829, 0.9961], ["O", "1a", 0.3223, 0.0598, 0.7762], ["O", "1a", 0.3384, 0.6189, 0.2177], ["O", "1a", 0.6922, 0.4149, 0.7916], ["O", "1a", 0.7087, 0.8907, 0.2137], ["O", "1a", 0.9794, 0.2426, 0.2256], ["O", "1a", 0.9723, 0.7784, 0.7827]], "relaxed_in": "r²SCAN+U (U = 2.3 eV on Co)", "before_relaxation": {"source": "a calculated one from the Alexandria database", "space_group": "P1", "cell": {"a": 5.067, "b": 5.092, "c": 5.261, "alpha": 69.43, "beta": 80.72, "gamma": 60.43}, "sites": [["Co", "1a", 0, 0, 0], ["Co", "1a", 0.3308, 0.4787, 0.6216], ["H", "1a", 0.17, 0.236, 0.2426], ["Te", "1a", 0.6628, 0.683, 0.995], ["O", "1a", 0.3238, 0.0617, 0.7751], ["O", "1a", 0.335, 0.6197, 0.2199], ["O", "1a", 0.6944, 0.4127, 0.7906], ["O", "1a", 0.7071, 0.8914, 0.2126], ["O", "1a", 0.9769, 0.2396, 0.2246], ["O", "1a", 0.9781, 0.7772, 0.7829]]}}, "values": {"formation_energy_eV_per_atom": -1.186, "energy_above_hull_meV_per_atom": 49, "band_gap_eV": 2.89, "gap_is_direct": false, "least_direct_gap_eV": 2.93, "density_g_per_cm3": 5.32, "volume_Å3_per_atom": 10.68, "magnetic_order": "antiferromagnetic", "kind_of_order_is_decided_in_this_method": true, "net_moment_μB_per_formula_unit": 0.0, "formation_energy_with_spin_orbit_eV_per_atom": -1.179, "band_gap_with_spin_orbit_eV": 2.88, "dimensions_of_bonding": 3, "is_polar": true, "nearest_neighbours_Å": {"H–O": 0.98, "Co–O": 1.88, "Te–O": 1.89}, "neighbours": {"Co1": "6 O at 1.88 to 1.93 Å [CoO₆ octahedron, angles 81 to 95°]", "Co2": "4 O at 1.96 to 2.00 Å [CoO₄ tetrahedron, angles 105 to 116°]", "H": "1 O at 0.98 Å, facing 1 O at 2.40 Å (O–H···O 137°)", "Te": "6 O at 1.89 to 2.03 Å [TeO₆ octahedron, angles 78 to 96°]", "O1, O2, O3 and O6": "1 Te at 1.92 to 1.94 Å and 2 Co at 1.90 to 2.00 Å", "O4": "1 Co at 1.88 Å and 1 Te at 1.89 Å (Co–O–Te 98°)", "O5": "1 H at 0.98 Å, 1 Co at 1.92 Å and 1 Te at 2.03 Å (Co–O–Te 98°)"}, "shortest_distances_of_other_pairs_Å": {"Co–Co": 3.38}, "lowest_mixture_of_other_formulas": [{"formula": "CoTeO4", "space_group": "P2_1/c", "share_of_atoms": 0.6, "formation_energy_eV_per_atom": -1.258, "structure_is_from": "the Materials Project"}, {"formula": "CoO(OH)", "space_group": "P2_1/m", "share_of_atoms": 0.4, "formation_energy_eV_per_atom": -1.199, "structure_is_from": "our own calculations"}], "energy_above_that_mixture_meV_per_atom": 49}, "notes_on_the_results": {"notes": ["Through its 6 O, Co1 shares edges with 3 Te, and corners with 4 Co (Co–O–Co 121 to 124°). Through its 4 O, Co2 shares corners with 4 Co (Co–O–Co 121 to 124°) and 4 Te. Through its 6 O, Te shares edges with 3 Co, and corners with 4 Co.", "Occupations of the d shells' natural orbitals, out of 1 for each spin, with U = 2.3 eV on Co: Co1, 0.99 × 3, 0.34, 0.31 in both spins; Co2, majority 1.00 × 2, 0.99 × 3 and minority 0.99 × 2, 0.09 × 2, 0.08.", "The electrons with a U may settle in several states, and this is the lowest that a search found in this cell."]}, "run_times": {"relaxation_and_ground_state": ["The learned potential PET-OMat, first guess at the structure, which DFT may not use (10 atoms): 8 s on 4 vCPUs (Intel Xeon).", "r²SCAN+U single point, 15 runs: from 18 s (10 atoms, 4×4×4 k-mesh, light settings) to 2.9 min (20 atoms, 32 k-points, spin-polarised, light settings) on 4 vCPUs (Intel Xeon), summing to 21 min.", "r²SCAN+U single point, 11 runs (spin-polarised): from 7 s (10 atoms, 180 k-points, light settings) to 3.5 min (40 atoms, 112 k-points) on 16 vCPUs, summing to 9.8 min.", "r²SCAN+U search for the lowest filling of the orbitals, 3 runs (spin-polarised, light settings): from 68 s (20 atoms, 18 k-points) to 6.5 min (10 atoms, 3×3×3 k-mesh) on 4 vCPUs (Intel Xeon), summing to 11 min.", "r²SCAN+U relaxation (10 atoms, 100 k-points, spin-polarised, 6 steps): 29 s on 16 vCPUs (Intel Xeon).", "r²SCAN+U single point with band energies, 4 runs (20 atoms, spin-polarised): from 23 s (32 k-points, bands at 13 k-points) to 88 s (224 k-points, bands at 133 k-points) on 16 vCPUs (Intel Xeon), summing to 4.3 min.", "r²SCAN+U+SOC single point with band energies (20 atoms, 32 k-points, bands at 13 k-points): 43 s on 16 vCPUs (Intel Xeon).", "Together these used 6.3 vCPU-hours."]}}